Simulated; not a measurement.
{"material": "P6₃/mcm Sc₅Ge₃(10-10) on Pnma Ir₂Si(100)", "family": "joints between two conductors", "design": {"substrate": "Ir2Si", "film": "Sc5Ge3", "fit": 1}, "method": "One abrupt interface between two stoichiometric slabs in vacuum, at 0 K, with the film strained to the substrate. Indices are on the axes of each space group's standard setting. Each crystal was relaxed beforehand in r²SCAN+rVV10 in VASP. The learned potential PET-MAD ranked its faces and endings, and with D3 chose the arrangement, and but for magnetic metals and some other magnets set the film's thinning and inner displacements and each slab's far face, which DFT holds as they are. r²SCAN+rVV10 in our DFT code (PAW, 480 eV, dipole correction) relaxed up to 6 Å on each side of the interface, and the same atoms of each slab alone, for up to three pairs of endings. The values are those of the pair with the highest work of separation less the cost of its two cuts, which is the potential's less what the bare slabs gain in DFT.", "check_against_measurements": {"summary": "The works were compared with published values for 30 pairs. The 6 pairs of solid elements, whose values rest on estimated surface energies, were 0.27 J/m² off (root mean square), but the 24 of a metal on a carbide, nitride or boride, mostly measured as liquid drops and then raised by 28% (the median by which the solid metals' calculated surface energies exceed their liquids' measured surface tensions), were 1.3 J/m² too high on average, and their differences hardly beat predicting none (1.15 against 1.26 J/m²). The work functions of 41 faces, nearly all of elements, were 0.31 eV off, and 0.11 eV too low on average. Works between other compounds, and the distance, are unchecked. About a fifth of the library was added after this comparison: most of its magnets, ordered alloys and semimetals, every crystal of over 24 atoms, and those with Pr, Nd or a noble gas.", "properties": {"work of separation": {"bar": "missed, with an error in a change of 1.18 J/m², against a bar of 0.45 and 1.44 for predicting no change", "least_change_taken_as_resolved": "1.45 J/m²"}, "contact potential": {"bar": "missed, with an error in a change of 0.41 eV, against a bar of 0.30 and 0.82 for predicting no change", "least_change_taken_as_resolved": "0.45 eV"}}}, "warnings": ["Nothing tests how far the two crystals would react in time, or whether this interface could be grown. Other faces, endings or oxygen contents can give very different values."], "caution": "Some of these results are doubtful; see the notes after them.", "substrate": {"formula": "Ir2Si", "space_group": "Pnma", "lattice_lengths_A": [5.265, 3.976, 7.646], "face": "(100)", "cells_in_the_ending": 1, "outer_planes_before_relaxing": "Ir₂, IrSi at 1.1 Å, IrSi at 1.8 Å, Ir₂ at 2.8 Å", "on_the_relaxed_bare_face": "each element's outermost atom lies at a depth of 0.0 Å for Ir and 0.2 Å for Si", "bare_work_function_eV": 4.66}, "film": {"formula": "Sc5Ge3", "space_group": "P6_3/mcm", "lattice_lengths_A": [7.926, 7.926, 5.889], "face": "(10-10)", "cells_in_the_ending": 1, "outer_planes_before_relaxing": "Sc₂, Sc₂ at 0.6 Å, Ge₂ at 1.0 Å, Ge₂ at 2.5 Å", "on_the_relaxed_bare_face": "each element's outermost atom lies at a depth of 0.0 Å for Sc and 0.7 Å for Ge", "note": "The lattice lengths are the unstrained crystal's, and the bare levels the strained film's.", "bare_work_function_eV": 3.11}, "fit": "2 cells of Sc₅Ge₃(10-10) on 3 of Ir₂Si(100), with [1-210] along [001], in 91.2 Å² and 154 atoms; the film is strained by +1.3% and −3.5% in the plane and +0.7% along its normal", "values": {"work_of_separation_J_per_m2": 4.92, "shortest_distance_across_A": 2.5, "contact_potential_eV": -1.55}, "standard_errors": {}, "definitions": {"work_of_separation_J_per_m2": "The energy to part the interface into two relaxed slabs, with the film still strained.", "shortest_distance_across_A": "The shortest distance between an atom of the substrate and one of the film.", "contact_potential_eV": "The film's work function less the substrate's, on the bare faces that join."}, "search": ["the learned potential PET-MAD, with D3's dispersion, relaxed 72 placings of 9 pairs of endings, and has a work of separation of 5.15 J/m² for this one", "Ir₂Si ends, before relaxing and in one cell of its face, in Ir₂, IrSi at 1.1 Å, IrSi at 1.8 Å, Ir₂ at 2.8 Å", "Sc₅Ge₃ ends, before relaxing and in one cell of its face, in Sc₂, Sc₂ at 0.6 Å, Ge₂ at 1.0 Å, Ge₂ at 2.5 Å"], "other_endings": ["in the same DFT with Sc₅Ge₃ ending in Sc₂Ge₂, Sc₂ at 1.7 Å, Sc₂ at 2.3 Å, Ge₂ at 2.7 Å, which ranks 0.25 J/m² behind: contact potential −1.33 eV and work of separation 4.68 J/m², with a bare work function of 3.32 eV for Sc₅Ge₃ and Ge–Ir nearest across (its joined cell's furthest atom, of Ir, moved 1.55 Å; less sure, for a rearranged joined cell and a rearranged bare slab)", "in the same DFT with Ir₂Si ending in Ir, IrSi at 0.8 Å, IrSi at 1.5 Å, Ir₂ at 2.5 Å (the cut goes through a plane of Ir₂, and leaves it partly filled, with Ir), which ranks 0.50 J/m² behind: contact potential −1.71 eV and work of separation 4.46 J/m², with a bare work function of 4.82 eV for Ir₂Si and Ge–Ir nearest across (its joined cell's furthest atom, of Ir, moved 1.02 Å)"], "bonding": "shortest distance across 2.50 Å (Ge–Ir, the film's atom first); contacts within 1.17 times their covalent radii and 0.7 Å of both atoms' shortest: Ge–Ir 4.4 per nm² at 2.50–2.61 Å, Sc–Ir 29.6 per nm² at 2.53–3.19 Å, Sc–Si 6.6 per nm² at 2.79–3.10 Å", "structure": {"cell_A": [[0.0, 7.646, 0.0], [-11.929, 0.0, 0.0], [0.0, 0.0, 40.32]], "symbols": "Ir Si Si Ir Ir Ir Ir Si Si Ir Ir Ir Ir Si Si Ir Ir Ir Ir Si Si Ir Ir Ir Ir Si Si Ir Ir Ir Ir Si Si Ir Ir Ir Ir Si Si Ir Ir Ir Ir Si Si Ir Ir Ir Ir Si Si Ir Ir Ir Ir Si Si Ir Ir Ir Ir Si Si Ir Ir Ir Ir Si Si Ir Ir Ir Ir Si Si Ir Ir Ir Ir Si Si Ir Ir Ir Ir Si Si Ir Ir Ir Sc Sc Ge Ge Sc Sc Sc Sc Ge Ge Ge Ge Sc Sc Sc Sc Sc Sc Ge Ge Sc Sc Sc Sc Ge Ge Ge Ge Sc Sc Sc Sc Sc Sc Ge Ge Sc Sc Sc Sc Ge Ge Ge Ge Sc Sc Sc Sc Sc Sc Ge Ge Sc Sc Sc Sc Ge Ge Ge Ge Sc Sc Sc Sc", "substrate_atoms": 90, "positions_from_the_learned_potential_A": [[-6.96, 0.57, 7.41], [-6.96, 2.97, 7.47], [-4.97, 6.79, 7.78], [-4.97, 4.25, 8.1], [-4.97, 1.67, 8.88], [-6.96, 5.96, 8.99], [-6.96, 3.3, 9.9], [-6.96, 0.67, 9.88], [-4.97, 4.64, 10.46], [-4.97, 7.1, 10.66], [-4.97, 2.28, 11.48], [-6.96, 5.41, 11.68], [-6.96, 0.56, 12.39], [-6.96, 3.05, 12.62], [-4.97, 6.87, 13.09], [-4.97, 4.39, 13.33], [-4.97, 1.53, 14.05], [-6.93, 6.13, 14.29], [-6.89, 3.23, 15.07], [-6.94, 0.78, 15.34], [-4.96, 4.63, 15.74], [-4.97, 7.15, 16.1], [-4.88, 2.16, 16.82], [-7.04, 5.38, 16.86], [-7.01, 0.48, 17.82], [-6.97, 2.98, 17.97], [-4.98, 7.04, 18.66], [-4.99, 4.43, 18.31], [-5.35, 1.9, 19.58], [-7.07, 5.69, 19.54], [-2.98, 0.57, 7.41], [-2.98, 2.97, 7.47], [-0.99, 6.79, 7.78], [-0.99, 4.25, 8.1], [-0.99, 1.67, 8.88], [-2.98, 5.96, 8.99], [-2.98, 3.3, 9.9], [-2.98, 0.67, 9.88], [-0.99, 4.64, 10.46], [-0.99, 7.1, 10.66], [-0.99, 2.28, 11.48], [-2.98, 5.41, 11.68], [-2.98, 0.56, 12.39], [-2.98, 3.05, 12.62], [-0.99, 6.87, 13.09], [-0.99, 4.39, 13.33], [-0.99, 1.53, 14.05], [-3.04, 6.12, 14.31], [-3.02, 3.29, 15.05], [-3.03, 0.81, 15.43], [-1.01, 4.52, 15.78], [-1.06, 7.13, 15.86], [-1.11, 2.19, 16.74], [-2.9, 5.49, 16.95], [-2.9, 0.98, 18.69], [-2.95, 3.23, 17.87], [-1.26, 6.93, 18.24], [-0.91, 4.33, 18.54], [-0.2, 1.59, 19.53], [-3.04, 5.86, 19.63], [-10.93, 0.57, 7.41], [-10.93, 2.97, 7.47], [-8.95, 6.79, 7.78], [-8.94, 4.25, 8.1], [-8.94, 1.67, 8.88], [-10.93, 5.96, 8.99], [-10.93, 3.3, 9.9], [-10.93, 0.67, 9.88], [-8.95, 4.64, 10.46], [-8.95, 7.1, 10.66], [-8.94, 2.28, 11.48], [-10.93, 5.41, 11.68], [-10.94, 0.56, 12.39], [-10.94, 3.05, 12.62], [-8.95, 6.87, 13.09], [-8.95, 4.39, 13.33], [-8.95, 1.53, 14.05], [-10.92, 6.08, 14.26], [-10.96, 3.24, 15.04], [-10.94, 0.72, 14.98], [-8.96, 4.51, 15.74], [-8.92, 7.1, 15.9], [-8.9, 2.21, 16.63], [-10.94, 5.4, 16.83], [-10.97, 0.61, 17.27], [-10.93, 2.98, 17.94], [-8.91, 6.75, 18.31], [-9.0, 4.21, 18.48], [-9.33, 1.33, 19.26], [-11.1, 6.6, 19.3], [-8.4, 5.85, 32.91], [-5.41, 1.74, 32.9], [-8.38, 0.88, 32.84], [-5.41, 6.71, 32.84], [-8.39, 2.85, 31.17], [-5.41, 4.74, 31.17], [-3.91, 7.62, 30.57], [-6.9, 7.62, 30.57], [-5.4, 2.3, 30.2], [-8.38, 5.3, 30.2], [-8.39, 1.48, 28.68], [-5.4, 6.11, 28.69], [-3.91, 3.8, 28.27], [-6.89, 3.8, 28.28], [-5.4, 0.9, 27.65], [-8.39, 6.69, 27.65], [-8.39, 1.78, 25.99], [-5.4, 5.81, 25.99], [-8.39, 4.58, 25.99], [-5.41, 3.01, 25.99], [-8.43, 6.72, 24.31], [-5.53, 0.87, 24.37], [-3.89, 3.65, 23.79], [-6.87, 3.9, 23.77], [-5.25, 6.13, 23.31], [-8.23, 1.52, 23.26], [-8.29, 5.42, 21.82], [-5.46, 2.3, 22.01], [-3.95, 0.16, 21.3], [-7.02, 0.18, 20.91], [-5.18, 4.73, 20.94], [-7.91, 3.03, 20.68], [-2.44, 5.85, 32.91], [-11.37, 1.74, 32.9], [-2.42, 0.88, 32.84], [-11.37, 6.71, 32.84], [-2.43, 2.85, 31.17], [-11.37, 4.74, 31.17], [-9.88, 7.62, 30.57], [-0.93, 7.62, 30.57], [-11.36, 2.3, 30.2], [-2.42, 5.3, 30.2], [-2.42, 1.48, 28.68], [-11.37, 6.11, 28.69], [-9.88, 3.8, 28.27], [-0.93, 3.8, 28.28], [-11.37, 0.9, 27.65], [-2.42, 6.69, 27.65], [-2.42, 1.78, 25.99], [-11.37, 5.81, 25.99], [-2.42, 4.58, 25.99], [-11.37, 3.01, 25.99], [-2.49, 6.73, 24.36], [-11.45, 0.85, 24.36], [-9.85, 3.71, 23.61], [-0.93, 3.93, 23.71], [-11.27, 6.06, 23.27], [-2.21, 1.48, 23.18], [-2.64, 5.27, 22.01], [-11.79, 2.14, 21.96], [-9.96, 0.13, 21.49], [-0.99, 7.24, 21.19], [-11.0, 4.37, 20.6], [-2.4, 2.9, 20.56]], "relaxed_positions_A": [[-6.96, 0.57, 7.41], [-6.96, 2.97, 7.47], [-4.97, 6.79, 7.78], [-4.97, 4.25, 8.1], [-4.97, 1.67, 8.88], [-6.96, 5.96, 8.99], [-6.96, 3.3, 9.9], [-6.96, 0.67, 9.88], [-4.97, 4.64, 10.46], [-4.97, 7.1, 10.66], [-4.97, 2.28, 11.48], [-6.96, 5.41, 11.68], [-6.96, 0.56, 12.39], [-6.96, 3.05, 12.62], [-4.97, 6.87, 13.09], [-4.97, 4.39, 13.33], [-4.97, 1.53, 14.05], [-6.93, 6.15, 14.31], [-6.9, 3.23, 15.03], [-6.94, 0.79, 15.37], [-4.97, 4.63, 15.75], [-4.95, 7.17, 16.14], [-4.92, 2.24, 16.82], [-7.03, 5.36, 16.88], [-7.01, 0.51, 17.82], [-6.98, 3.01, 18.0], [-4.96, 7.11, 18.69], [-4.98, 4.48, 18.37], [-5.36, 1.91, 19.57], [-7.07, 5.7, 19.58], [-2.98, 0.57, 7.41], [-2.98, 2.97, 7.47], [-0.99, 6.79, 7.78], [-0.99, 4.25, 8.1], [-0.99, 1.67, 8.88], [-2.98, 5.96, 8.99], [-2.98, 3.3, 9.9], [-2.98, 0.67, 9.88], [-0.99, 4.64, 10.46], [-0.99, 7.1, 10.66], [-0.99, 2.28, 11.48], [-2.98, 5.41, 11.68], [-2.98, 0.56, 12.39], [-2.98, 3.05, 12.62], [-0.99, 6.87, 13.09], [-0.99, 4.39, 13.33], [-0.99, 1.53, 14.05], [-3.03, 6.13, 14.33], [-3.03, 3.25, 15.04], [-3.03, 0.79, 15.38], [-1.02, 4.56, 15.75], [-1.05, 7.14, 15.91], [-1.11, 2.25, 16.74], [-2.91, 5.48, 16.96], [-2.86, 0.99, 18.72], [-2.97, 3.23, 17.87], [-1.23, 6.93, 18.28], [-0.94, 4.35, 18.58], [-0.16, 1.61, 19.57], [-3.03, 5.92, 19.66], [-10.93, 0.57, 7.41], [-10.93, 2.97, 7.47], [-8.95, 6.79, 7.78], [-8.94, 4.25, 8.1], [-8.94, 1.67, 8.88], [-10.93, 5.96, 8.99], [-10.93, 3.3, 9.9], [-10.93, 0.67, 9.88], [-8.95, 4.64, 10.46], [-8.95, 7.1, 10.66], [-8.94, 2.28, 11.48], [-10.93, 5.41, 11.68], [-10.94, 0.56, 12.39], [-10.94, 3.05, 12.62], [-8.95, 6.87, 13.09], [-8.95, 4.39, 13.33], [-8.95, 1.53, 14.05], [-10.93, 6.07, 14.29], [-10.98, 3.22, 15.05], [-10.93, 0.71, 14.99], [-8.96, 4.54, 15.72], [-8.92, 7.08, 15.95], [-8.91, 2.27, 16.65], [-10.94, 5.37, 16.85], [-10.96, 0.66, 17.28], [-10.95, 3.04, 17.92], [-8.9, 6.78, 18.35], [-9.01, 4.23, 18.54], [-9.33, 1.35, 19.29], [-11.06, 6.6, 19.32], [-8.36, 5.88, 32.98], [-5.36, 1.76, 32.97], [-8.34, 0.9, 32.91], [-5.36, 6.73, 32.91], [-8.35, 2.87, 31.25], [-5.36, 4.76, 31.24], [-3.87, 7.64, 30.64], [-6.85, 7.64, 30.64], [-5.35, 2.32, 30.27], [-8.34, 5.32, 30.28], [-8.34, 1.5, 28.75], [-5.36, 6.13, 28.76], [-3.87, 3.82, 28.34], [-6.85, 3.82, 28.35], [-5.36, 0.92, 27.72], [-8.34, 6.71, 27.72], [-8.34, 1.81, 26.06], [-5.36, 5.83, 26.06], [-8.34, 4.6, 26.06], [-5.36, 3.03, 26.06], [-8.36, 6.73, 24.35], [-5.49, 0.9, 24.41], [-3.85, 3.67, 23.84], [-6.82, 3.91, 23.86], [-5.26, 6.15, 23.37], [-8.18, 1.55, 23.3], [-8.26, 5.44, 21.89], [-5.44, 2.33, 22.03], [-3.92, 0.19, 21.38], [-7.0, 0.2, 20.92], [-5.16, 4.78, 21.01], [-7.91, 3.07, 20.73], [-2.39, 5.88, 32.98], [-11.33, 1.76, 32.97], [-2.37, 0.9, 32.91], [-11.33, 6.73, 32.91], [-2.38, 2.87, 31.25], [-11.33, 4.76, 31.24], [-9.83, 7.64, 30.64], [-0.89, 7.64, 30.64], [-11.32, 2.32, 30.27], [-2.37, 5.32, 30.28], [-2.38, 1.5, 28.75], [-11.32, 6.13, 28.76], [-9.83, 3.82, 28.34], [-0.89, 3.82, 28.35], [-11.32, 0.92, 27.72], [-2.38, 6.71, 27.72], [-2.38, 1.81, 26.06], [-11.32, 5.83, 26.06], [-2.38, 4.6, 26.06], [-11.33, 3.03, 26.06], [-2.46, 6.73, 24.41], [-11.4, 0.88, 24.41], [-9.8, 3.75, 23.65], [-0.9, 3.97, 23.75], [-11.23, 6.09, 23.33], [-2.16, 1.51, 23.25], [-2.58, 5.26, 22.03], [-11.77, 2.15, 22.0], [-9.92, 0.17, 21.55], [-0.95, 7.24, 21.25], [-11.0, 4.38, 20.64], [-2.38, 2.94, 20.58]], "largest_force_eV_per_A": 0.07}, "notes_on_the_results": {"warnings": ["Alone, the slab of Ir₂Si has rearranged, moving an atom of Si by 1.4 Å. Its bare levels are that slab's, and the work is measured against it."]}, "run_times": ["structure search with the learned potential PET-MAD and D3 (154 atoms): 412 s on 16 vCPUs (AMD EPYC).", "r²SCAN+rVV10 relaxation of a slab in our DFT code, 7 runs (64 to 154 atoms): 53 to 542 s each on 16 vCPUs (AMD EPYC, Intel Xeon).", "r²SCAN+rVV10 single point of a slab in our DFT code, 3 runs (154 atoms): 266 to 406 s each on 60 vCPUs (Intel Xeon).", "r²SCAN+rVV10 single point of a slab in our DFT code, 4 runs (64 to 90 atoms): 97 to 276 s each on 16 vCPUs (Intel Xeon)."]}